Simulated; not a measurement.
{"formula": "SrFeP2O7", "space_group": "P2_1/c", "property": "surface energy and band edges", "of": {"face": "(0 1 1)", "termination": "Sr, with half a plane of O at 0.42 Å, Fe at 0.73 Å and O at 1.06 Å beneath it as cut"}, "method": {"name": "r²SCAN+U (U = 2.5 eV on Fe) on a slab, with HSE06 for the band edges that are marked so", "program": "dft", "known_error": "Magnets with a gap are untested, and on ten faces of other crystals ionisation energies were on average 0.8 eV too low in r²SCAN and 0.4 eV off in HSE06, and up to 1.7 and 1.1 too low. No slab in those tests had a U."}, "notes": ["The slab was started in the crystal's magnetic order, and no other was tried at the face.", "The band edges are the crystal's own, and leave out the face's states in the gap.", "The moments are sizes, for each element's outermost atoms, however deep those lie. Each is within a sphere whose radius is about 0.4 of its atom's shortest bond, so a change in that bond at the face changes the value by that alone.", "The cut isn't flat, but goes round some atoms.", "The cut breaks 9.8 Sr–O (2.54 to 2.78 Å) and 7.4 Fe–O (2.05 to 2.20 Å) bonds per nm², for the two new faces together.", "The slab is bare and stoichiometric. A learned potential (PET-OMat) chose its cut and starting positions, from which r²SCAN+U relaxed it, with its middle held. A reconstruction may have been missed.", "The remaining notes are on the crystal's structure and ground state.", "In our tests on oxides, the gap in r²SCAN with a U missed measured ones by 0.5 eV on average, and was about as often too wide as too narrow.", "r²SCAN+U can choose the wrong magnetic order, or give one to a crystal that really has none."], "caution": "Some of these results are doubtful; see the notes after them.", "structure": {"cell": {"a": 5.378, "b": 8.264, "c": 13.79, "beta": 112.6}, "sites": [["Sr", "4e", 0.0644, 0.161, 0.2782], ["Fe", "4e", 0.4262, 0.1498, 0.6055], ["P", "4e", 0.2056, 0.6995, 0.0188], ["P", "4e", 0.4129, 0.5366, 0.6644], ["O", "4e", 0.0615, 0.1687, 0.4703], ["O", "4e", 0.1985, 0.6839, 0.9078], ["O", "4e", 0.2819, 0.6197, 0.7318], ["O", "4e", 0.2857, 0.0602, 0.7943], ["O", "4e", 0.2865, 0.6144, 0.5489], ["O", "4e", 0.3266, 0.1397, 0.151], ["O", "4e", 0.4322, 0.5976, 0.0977]], "relaxed_in": "r²SCAN+U (U = 2.5 eV on Fe)", "starting_structure": "a measured one from the Crystallography Open Database", "slab": {"atoms": 132, "thickness_A": 20.8, "surface_cell": {"a": 5.38, "b": 15.18, "gamma": 90.3}}}, "values": {"surface_energy_J_per_m2": 0.79, "ionisation_energy_eV": 4.38, "electron_affinity_eV": 0.91, "ionisation_energy_hse06_eV": 4.64, "electron_affinity_hse06_eV": 0.41, "gap_at_face_eV": 3.01, "empty_surface_states_below_conduction_bottom_eV": 0.45, "tensile_surface_stress_averaged_over_directions_N_per_m": 0.0, "outer_atoms_move_out_from_slab_middle_A": {"Sr": -0.45}, "moment_within_spheres_of_topmost_atoms_μB": {"Fe": 3.33}, "their_moment_within_spheres_in_the_crystal_μB": {"Fe": 3.4}}, "ground_state": {"method": "r²SCAN+U", "program": "dft", "energy_above_hull_meV_per_atom": 0, "magnetic_order": "antiferromagnetic"}, "notes_on_the_results": {"notes": ["The lowest of the face's empty states lies only 1.36 eV under the vacuum level, and so may reach well outside the face.", "In HSE06 the crystal and the slab may have their open shells in different states, so its band edges are less sure.", "In the slab's middle, the orbitals that have a U started from the crystal's own filling. Near its faces they went on from a thinner slab's, which had started from that too. The free atoms were slightly shaken. Some or all of the outer Fe ions ended in another filling than the crystal's. The outer ions' other fillings weren't searched, and one may lie lower."]}, "run_times": {"this_property": ["The learned potential PET-OMat, first guess at the structure, which DFT may not use (44 atoms): 12 s on 4 vCPUs (AMD EPYC).", "The learned potential PET-OMat, screening and relaxations of candidate slabs, 6 runs: from 10 s (at most 96 atoms) to 25 min (at most 200 atoms, 10 faces) on 16 vCPUs (AMD EPYC), summing to 50 min.", "r²SCAN+U relaxation in a fixed cell, 9 runs (spin-polarised): from 68 s (44 atoms, 6 k-points, cell with vacuum, 8 steps) to 13 min (220 atoms, 4 k-points, cell with vacuum, 7 steps) on 16 vCPUs (AMD EPYC), summing to 41 min.", "r²SCAN+U single point, 12 runs (spin-polarised): from 24 s (44 atoms, 6 k-points, cell with vacuum) to 7.4 min (220 atoms, 6 k-points, cell with vacuum) on 16 vCPUs (AMD EPYC), summing to 23 min.", "r²SCAN+U single point with band energies, 4 runs (spin-polarised): from 21 s (44 atoms, 18 k-points, bands at 1 k-point) to 23 min (220 atoms, 6 k-points, bands at 17 k-points, cell with vacuum) on 16 vCPUs (AMD EPYC), summing to 37 min.", "HSE06 single point with band energies (44 atoms, 18 k-points, bands at 2 k-points, spin-polarised): 2.1 min on 32 vCPUs (AMD EPYC).", "HSE06 single point, 2 runs (spin-polarised, cell with vacuum): 62 min (88 atoms, 3 k-points) and 2.8 h (132 atoms, 2 k-points) on 32 vCPUs.", "HSE06 single point (44 atoms, 6 k-points, spin-polarised, cell with vacuum): 57 min on 16 vCPUs (AMD EPYC).", "Together these used 178 vCPU-hours.", "These runs were for 3 cuts of its faces together."]}}